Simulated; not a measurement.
{"formula": "Sc3PdPt2In3", "space_group": "P-62m", "property": "plasma frequency and Fermi velocity", "method": {"name": "r²SCAN", "program": "The DFT code and BoltzTraP2 26.3.1", "known_error": "In our tests on 28 metals, its plasma frequencies missed the measured ones by 13% in the median and were mostly too high, most of all in the magnets Fe and FeSn, at 1.7 and 2.6 times the measured."}, "notes": ["BoltzTraP2 interpolated the bands from 266 irreducible k-points. The sums over the Fermi surface are at 300 K, without spin–orbit coupling. The plasma frequency is Drude's, unscreened. All electrons are taken to have one mean free path λ, which isn't calculated. Correlations that make electrons heavier are left out."], "structure": {"cell": {"a": 7.616, "c": 3.453}, "sites": [["Sc", "3f", 0.403, 0, 0], ["Pd", "1a", 0, 0, 0], ["Pt", "2d", "1/3", "2/3", 0.5], ["In", "3g", 0.7285, 0, 0.5]], "relaxed_in": "r²SCAN", "starting_structure": "a calculated one from the Open Quantum Materials Database"}, "values": {"plasma_frequency_eV": 3.79, "rms_fermi_velocity_1e5_m_per_s": 4.03, "resistivity_times_mean_free_path_1e-16_ohm_m2": 15.4, "lowest_plasma_frequency_eV": 2.94, "highest_plasma_frequency_eV": 5.07, "resistivity_times_mean_free_path_along_best_axis_1e-16_ohm_m2": 8.69, "resistivity_times_mean_free_path_along_worst_axis_1e-16_ohm_m2": 25.0}, "ground_state": {"method": "r²SCAN", "program": "dft", "energy_above_hull_meV_per_atom": 0, "magnetic_order": "none"}, "notes_on_the_results": {"notes": ["The plasma frequency is 2.94 eV in the ab plane and 5.07 along c, with a root mean square of 3.79. On their own k-mesh, these sums have 0.65 states per eV and atom at the Fermi level.", "The resistivity times λ is 25.0 × 10⁻¹⁶ Ω m² in the ab plane and 8.69 along c, with a harmonic mean of 15.4."]}, "run_times": {"this_property": ["r²SCAN single point with band energies, 2 runs (9 atoms, 300 k-points): 26 s (bands at 56 k-points) and 36 s (bands at 120 k-points) on 4 vCPUs (AMD EPYC).", "r²SCAN single point with band energies, 3 runs (9 atoms, 300 k-points): from 17 s (bands at 266 k-points) to 20 s (bands at 320 k-points) on 16 vCPUs (AMD EPYC), summing to 57 s.", "BoltzTraP2, band interpolation and Boltzmann transport, 3 runs (9 atoms, 6 bands): from 7 s (56 irreducible k-points) to 9 s (266 irreducible k-points) on 4 vCPUs (AMD EPYC), summing to 24 s.", "Together these used 21 vCPU-minutes."]}}